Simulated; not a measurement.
{"formula": "CaAlIrO6", "space_group": "P-31c", "property": "electric field gradients and quadrupole couplings", "method": {"name": "r²SCAN", "program": "dft", "known_error": "These runs use the DFT code's usual PAW data, as the ground state did."}, "notes": ["The gradients are for atoms at rest. Vzz is the tensor's principal value of largest size. A coupling is the size of eQVzz/h, for the isotope's tabulated quadrupole moment Q (Stone, IAEA, INDC(NDS)-0833, 2021).", "Spin–orbit coupling is left out, which can move the gradients at and beside Ir. In our tests it moved some heavy elements' by next to nothing, and Bi's in Bi₂Se₃ by over half.", "The gradient at Ir depends on how its open d shell is filled, which spin–orbit coupling, left out here, can change. In our tests on four salts of Fe with nearly degenerate d orbitals, the splittings were mostly 1.6 to 3 times too large.", "The remaining notes are on the crystal's structure and ground state.", "Without a U, r²SCAN can turn an insulating oxide or halide with moments into a metal.", "The magnetic orders were compared without spin–orbit coupling, which is strong on Ir, and can change which is lowest.", "r²SCAN can give a metal moments that are too large, or that the real one lacks, and can choose the wrong order."], "caution": "Some of these results are doubtful; see the notes after them.", "values": {"sites": {"Ca": {"Vzz_1e21_V_per_m2": -1.88, "asymmetry": 0.43, "isotope": "43Ca", "quadrupole_coupling_size_MHz": 1.86, "highest_NQR_line_MHz": 0.391}, "Al": {"Vzz_1e21_V_per_m2": 0.5, "asymmetry": 0.95, "isotope": "27Al", "quadrupole_coupling_size_MHz": 1.76, "highest_NQR_line_MHz": 0.468}, "Ir": {"Vzz_1e21_V_per_m2": 9.95, "asymmetry": 0.41, "Vzz_axis": "towards a neighbouring O", "isotope": "191Ir", "quadrupole_coupling_size_MHz": 196, "highest_NQR_line_MHz": 101}, "O": {"Vzz_1e21_V_per_m2": 6.67, "asymmetry": 0.4, "isotope": "17O", "quadrupole_coupling_size_MHz": 4.13, "highest_NQR_line_MHz": 1.2}}}, "structure": {"cell": {"a": 4.999, "c": 10.068}, "sites": [["Ca", "2b", 0, 0, 0], ["Al", "2c", "1/3", "2/3", 0.25], ["Ir", "2d", "2/3", "1/3", 0.25], ["O", "12i", 0.001, 0.3687, 0.1475]], "relaxed_in": "r²SCAN", "starting_structure": "a calculated one from the Alexandria database"}, "ground_state": {"method": "r²SCAN", "program": "dft", "energy_above_hull_meV_per_atom": 70, "magnetic_order": "antiferromagnetic", "kind_of_order_is_decided_in_this_method": false}, "notes_on_the_results": {"notes": ["By Löwdin's projections in the DFT code, Ir's d orbitals hold 6.46 electrons, and dxy + dx²−y² − (dxz + dyz)/2 − dz² is +0.14, with z along the axis of Vzz. These counts move charge from anions to cations, so they compare only between sites with like neighbours, and to about 0.03 electron. A positive imbalance makes Vzz more positive, but uneven p orbitals, which aren't counted, often outweigh it.", "The gradient at Ir is less sure than the known error says.", "At Ca, Al and O, a coarser mesh of k-points may change the gradient by up to a quarter, or by 0.04 × 10²¹ V/m² where it is small.", "The gradients are those of the magnetic state, whose order, uneven filling of the orbitals or slight distortion can give a site a gradient or an asymmetry that the structure's symmetry forbids. Where it makes a site's atoms differ, the largest is given. Vzz runs from −6.52 to +6.67 at O. An NQR line leaves out the hyperfine field of that order, which would split it.", "Where the asymmetry is near 1, Vzz's sign and axis say little.", "The remaining notes are on the crystal's structure and ground state.", "The magnetic order is undecided, since the states that were compared may fill their orbitals differently.", "In its magnetic order, a distortion strains the crystal by up to 0.5% and shifts atoms by up to 0.02 Å, which is averaged out in the structure that is given.", "We don't give the band gap with spin–orbit coupling, which is in doubt."]}, "run_times": {"this_property": ["r²SCAN single point with electric field gradients (36 atoms, 240 k-points, spin-polarised): 7.5 min on 16 vCPUs (Intel Xeon).", "r²SCAN single point with electric field gradients on a coarser k-mesh as a check (36 atoms, 112 k-points, spin-polarised): 30 s on 16 vCPUs (Intel Xeon).", "r²SCAN single point (36 atoms, 224 k-points, spin-polarised): 87 s on 16 vCPUs (AMD EPYC).", "Together these used 2.5 vCPU-hours."]}}